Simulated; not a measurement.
{"formula": "C4H7NO4", "space_group": "P2_1", "property": "refractive index and optical absorption", "method": {"name": "r²SCAN+rVV10 by independent particles, moved to HSE06's gap, without excitons, local fields, phonons or spin–orbit coupling", "program": "dft", "known_error": "In our tests on three crystals of molecules or rare-gas atoms the refractive index was 6 to 9% too high, partly because their relaxed cells are denser than the measured ones."}, "notes": ["Local fields, which are strong in a molecule or a molecular ion, would lower the index most along its bonds, and can halve the birefringence, though they hardly changed a carbonate's.", "The onsets rest on HSE06's gap, which is too narrow in such crystals, and leave out excitons, which lower a real edge and so take back much of that error, or reverse it. In our two tests, that gap lay 0.3 and 0.4 eV above the measured edge of absorption.", "Coordinates of k are in the reciprocal axes of the conventional cell.", "The remaining notes are on the crystal's structure and ground state.", "In a crystal of molecules, the gap in r²SCAN+rVV10 was typically 35 to 45% narrower than by G₀W₀ in our tests."], "values": {"refractive_index_at_long_wavelengths": 1.62, "electronic_permittivity": 2.61, "refractive_index_at_589_nm": 1.63, "refractive_index_at_589_nm_by_polarisation": {"along b": 1.53, "at 5° from c": 1.64, "nearly perpendicular to the bc plane": 1.71}, "birefringence_at_long_wavelengths": 0.172, "birefringence_at_589_nm": 0.182, "abbe_number": 63, "onset_of_direct_absorption_at_1_per_μm_eV": 6.48, "onset_above_band_gap_eV": 0.25, "onset_of_direct_absorption_at_10_per_μm_eV": 7.01, "direct_absorption_at_589_nm_per_μm": 0, "efficiency_of_an_ideal_solar_cell_0.5_μm_thick_by_direct_absorption_percent": 0.0}, "structure": {"cell": {"a": 5.058, "b": 6.781, "c": 7.541, "beta": 101.73}, "sites": [["C", "2a", 0.0626, 0, 0.4773], ["C", "2a", 0.1338, 0.038, 0.2922], ["C", "2a", 0.2212, 0.8432, 0.2203], ["C", "2a", 0.3043, 0.8626, 0.0403], ["H", "2a", 0.042, 0.5963, 0.8005], ["H", "2a", 0.0476, 0.7441, 0.201], ["H", "2a", 0.1827, 0.9579, 0.7924], ["H", "2a", 0.3065, 0.3091, 0.3813], ["H", "2a", 0.3884, 0.7771, 0.3154], ["H", "2a", 0.3862, 0.2357, 0.1869], ["H", "2a", 0.467, 0.6246, 0.6189], ["O", "2a", 0.1164, 0.9392, 0.9129], ["O", "2a", 0.1823, 0.477, 0.5189], ["O", "2a", 0.2574, 0.9876, 0.6104], ["O", "2a", 0.4741, 0.308, 0.9824], ["N", "2a", 0.3541, 0.186, 0.3113]], "relaxed_in": "r²SCAN+rVV10", "starting_structure": "a measured one from the Crystallography Open Database"}, "ground_state": {"method": "r²SCAN+rVV10", "program": "dft", "energy_above_hull_meV_per_atom": 109, "magnetic_order": "none"}, "notes_on_the_results": {"notes": ["Every transition is moved up by 1.35 eV, which makes the least direct gap 6.43 eV, as in HSE06. The band gap in HSE06 is 6.23 eV, and without phonons nothing is absorbed between the two.", "The transition across r²SCAN+rVV10's least direct gap, at the zone-boundary point k = (0.5, 0, −0.5), is weak: its Kane energy 2|p|²/m is 0.06 eV, as a mean over polarisations. The first transition at that point whose mean Kane energy is 1 eV or more lies 1.56 eV higher.", "Some polarisation reaches 1 per μm at 6.43 eV, and at 6.75 eV all of them do, a spread of 0.32 eV. The first polarisation lies perpendicular to the ab plane and the last at 22° from a, 69° apart.", "Up to 13 eV, the mean ε₂, smoothed by 0.1 eV, has peaks of 3.5 at 8.3 eV, 1.3 at 9.0 eV and 1.9 at 10.0 eV."]}, "run_times": {"this_property": ["HSE06 single point with band energies (32 atoms, 24 k-points, bands at 5 k-points): 21 s on 16 vCPUs (AMD EPYC).", "r²SCAN+rVV10 single point with independent-particle optics (32 atoms, 60 k-points, 30-point k-mesh for the optics, 121 bands, k·p interpolation between the k-points): 21 s on 16 vCPUs (AMD EPYC).", "r²SCAN+rVV10 single point with independent-particle optics (32 atoms, 60 k-points, 1 k-point for the optics, 49 empty bands): 17 s on 16 vCPUs (AMD EPYC).", "Together these used 16 vCPU-minutes."]}}